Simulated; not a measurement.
{"layers_of": "Al", "formula": "Al", "series": "Only the coverage changes.", "face": "Al₃Ta(110)", "about": "Part of a network of reactions for the thermal atomic layer deposition of Al3Ta on itself. The slab was cut from the crystal at rev-vdW-DF2's lattice (a = 3.846, c = 8.550 Å), and is 8.1 Å thick, with its lowest 57% of atoms held and Al outermost. In rev-vdW-DF2 it had the lowest surface energy of 23 endings of 9 low-index faces that aren't polar, each in its smallest cell, at chemical potentials midway between those of the film's equilibria with its two neighbouring solids. In rev-vdW-DF2's tests of this slab with Cl, CO and an adatom, a finer k-mesh than the energies' moved an energy of adsorption by up to 0.01 eV (0.7%), a wider cell (where the site was the same) by 0.01 eV (0.6%), and more held layers by 0.04 eV (2.3%), where the percentages are of those energies' mean size.", "method": "Plane-wave PAW DFT in our DFT code. rev-vdW-DF2 made the structures and vibrations, from starts that learned potentials proposed, and r²SCAN+rVV10, optB88-vdW and RPBE are single points on those structures. optB88-vdW is close kin to rev-vdW-DF2, so their agreement shows little. RPBE has no dispersion, so it binds large fragments too weakly, to the slab and to each other. A star marks what is adsorbed. Energies are electronic, with no zero-point energy unless they say so. PET-MAD ran with D3 dispersion. The slab is Al66Ta18, with its lowest 48 atoms held, in a cell of 1.40 nm² by 25 Å, with a dipole correction. Its k-mesh is 2×2 shifted for structures and 3×3 for energies, which are extrapolated from a Gaussian smearing of 0.2 eV. Each energy had a search for lower electronic states. rev-vdW-DF2's also tested for a magnet, and the other methods have spin only where it found one. Each layer is the lowest that was found with every copy whole and touching the slab, and with no atom of the slab over about 1.8 Å from its site. It has to repeat with the cell, so an order that doesn't fit is missed. Copies may not come within bonding distance, of about 1.25 single bonds, except by metal, Si or B atoms, or as bare P. Nothing here tests a layer against breaking up, or against a compound of the film.", "known_errors": ["Against 9 binding energies of H, O and small molecules on Ru, Rh and Ir, derived from measurements, the mean absolute error was 0.33 eV (29% of the mean size) in rev-vdW-DF2, 0.49 (43%) in r²SCAN+rVV10, 0.33 (29%) in optB88-vdW and 0.29 (25%) in RPBE. In rev-vdW-DF2, all of them were too strong. RPBE's error is mostly that of NH₃ and two alkanes, which it binds too weakly or not at all. In rev-vdW-DF2, 7 differences between them of over 0.2 eV (0.61 on average) were 25% off, and 100% had the right sign. So rev-vdW-DF2 missed our pass mark (0.2 eV and 25%, with differences under 50% off and 85% right in sign). Trends between faces are barely tested. No measured case had a halogen, a precursor or a large ligand, or was on Mo or a compound.", "Against the 7 densest layers seen in vacuum on Ru and Rh, the mean absolute error was 0.10 of a layer (17% of the mean size) in rev-vdW-DF2, 0.14 (23%) in r²SCAN+rVV10, 0.10 (17%) in optB88-vdW and 0.08 (14%) in RPBE. Ours end where one more molecule binds by under 30 kT, partly at assumed temperatures, and Cl's and Br's were 56% and 31% too dense in rev-vdW-DF2, though slow sticking may limit the measured ones. Against 2 measured falls of binding with coverage on Ru, the mean absolute error was 0.18 eV (41% of the mean size) in rev-vdW-DF2, 0.15 (34%) in r²SCAN+rVV10, 0.18 (40%) in optB88-vdW and 0.07 (16%) in RPBE. So rev-vdW-DF2 met our pass mark (20% in the layers, and 0.2 eV and 50% in the falls). No measured case was of a large ligand, or on Mo or a compound.", "For 42 random fragments and faces, a search twice as long from another seed differed by 0.010 eV a copy on average over 216 counts (4% of their mean change with coverage), and 0.24 at worst, where no atom of the slab had moved by over 0.8 Å. Where one had, it was 0.037 eV a copy on average over 69 counts (11% of their mean change with coverage), and 0.23 at worst.", "In 54 random cases with no spin in the narrower cells, VASP's r²SCAN+rVV10 gave the changes in a copy's mean energy with coverage within 0.011 eV of this program's on average (2.4% of their mean size), and 0.05 eV at worst."], "search": "At each count the learned potential PET-MAD began 64 to 96 relaxations, of ordered and random arrangements and of changes to the lowest. Another learned potential also ranked the lowest, with short anneals. DFT relaxed up to 4 of each count, and a lower one may exist.", "reaction": "Al(solid) → Al*", "how_to_read": "A further copy's energy is the mean for those added since the row before. Structures have z from the clean slab's highest atom. Only the last listed copy vibrates, with everything else still, and it needn't be a typical one.", "clean_face_in_rev-vdW-DF2": {"sides_Å": [[10.88, 0.0], [-2.72, 12.82]], "repeats_of_its_smallest_cell": 6, "work_function_eV": 4.01, "highest_atoms_Å": "Ta 2.72 0.00 -1.26; Ta 8.16 0.00 -1.26; Ta 5.44 4.28 -1.26; Ta 0.00 4.27 -1.26; Ta 2.72 8.55 -1.26; Ta 8.16 8.55 -1.26; Al 5.44 0.00 -1.05; Al 0.00 0.00 -1.05; Al 8.16 4.28 -1.05; Al 2.72 4.27 -1.05; Al 5.44 8.55 -1.05; Al 0.00 8.55 -1.05; Al 6.80 2.14 0.00; Al 1.36 2.14 0.00; Al -1.36 6.41 0.00; Al 4.08 6.41 0.00; Al 6.80 10.69 0.00; Al 1.36 10.69 0.00; Al 4.08 2.14 0.00; Al 9.52 2.14 0.00; Al 6.80 6.41 0.00; Al 1.36 6.41 0.00; Al 4.08 10.69 0.00; Al -1.36 10.69 0.00"}, "layers": [{"copies": 1, "per_nm²": 0.7, "each_further_copy_eV": {"rev-vdW-DF2": 0.25, "r²SCAN+rVV10": 0.34, "optB88-vdW": 0.22, "RPBE": 0.25, "range": "0.12 eV, 45% of their mean size (0.12 eV without RPBE)", "signs": "agree"}, "in_rev-vdW-DF2": {"copies_by_their_bonds": {"Al to 5 Al": 1}, "bonds_to_the_slab_Å": {"Al–Al": "2.67 to 2.85"}, "mean_bader_charge_e": 0.01, "work_function_eV": 4.09, "largest_move_of_a_slab_atom_Å": 0.25, "the_last_copy's_wavenumbers_cm-1": "91 200 203", "structure_Å": "Al 10.88 0.00 1.37"}}, {"copies": 3, "per_nm²": 2.2, "each_further_copy_eV": {"rev-vdW-DF2": 0.18, "r²SCAN+rVV10": 0.29, "optB88-vdW": 0.15, "RPBE": 0.21, "range": "0.14 eV, 67% of their mean size (0.14 eV without RPBE)", "signs": "agree"}, "mean_of_all_copies_eV": {"rev-vdW-DF2": 0.21, "r²SCAN+rVV10": 0.3, "optB88-vdW": 0.18, "RPBE": 0.22}, "in_rev-vdW-DF2": {"copies_by_their_bonds": {"Al to 5 Al": 3}, "bonds_to_the_slab_Å": {"Al–Al": "2.69 to 2.86"}, "to_the_nearest_other_copy_Å": "5.07", "mean_bader_charge_e": 0.01, "work_function_eV": 4.21, "largest_move_of_a_slab_atom_Å": 0.24, "the_last_copy's_wavenumbers_cm-1": "92 199 201", "structure_Å": "Al 0.00 8.56 1.40; Al 8.17 4.27 1.41; Al 2.71 4.27 1.40"}}, {"copies": 6, "per_nm²": 4.3, "each_further_copy_eV": {"rev-vdW-DF2": 0.08, "r²SCAN+rVV10": 0.11, "optB88-vdW": 0.07, "RPBE": 0.07, "range": "0.04 eV, of values near zero (0.04 eV without RPBE)", "signs": "agree"}, "mean_of_all_copies_eV": {"rev-vdW-DF2": 0.14, "r²SCAN+rVV10": 0.2, "optB88-vdW": 0.12, "RPBE": 0.15}, "in_rev-vdW-DF2": {"copies_by_their_bonds": {"Al to 5 Al": 4, "Al to 4 Al and 1 Ta": 2}, "bonds_to_the_slab_Å": {"Al–Al": "2.69 to 3.02", "Al–Ta": "2.93"}, "to_the_nearest_other_copy_Å": "2.72 to 4.40", "contacts_of_bonding_length_between_copies": {"Al–Al": 4}, "mean_bader_charge_e": 0.03, "work_function_eV": 4.29, "largest_move_of_a_slab_atom_Å": 0.23, "the_last_copy_is_bonded": "Al to 5 Al", "the_last_copy's_wavenumbers_cm-1": "145 170 214", "structure_Å": "Al 5.44 8.60 1.65; Al 8.16 8.71 1.57; Al 8.16 4.30 1.41; Al 2.72 4.30 1.41; Al 2.72 8.71 1.57; Al 0.00 8.60 1.65"}}, {"copies": 9, "per_nm²": 6.5, "each_further_copy_eV": {"rev-vdW-DF2": 0.05, "r²SCAN+rVV10": 0.1, "optB88-vdW": 0.05, "RPBE": 0.07, "range": "0.05 eV, of values near zero (0.05 eV without RPBE)", "signs": "agree"}, "mean_of_all_copies_eV": {"rev-vdW-DF2": 0.11, "r²SCAN+rVV10": 0.17, "optB88-vdW": 0.1, "RPBE": 0.12}, "in_rev-vdW-DF2": {"copies_by_their_bonds": {"Al to 5 Al": 5, "Al to 4 Al and 1 Ta": 4}, "bonds_to_the_slab_Å": {"Al–Al": "2.68 to 2.99", "Al–Ta": "2.89 to 2.92"}, "to_the_nearest_other_copy_Å": "2.72 to 4.30", "contacts_of_bonding_length_between_copies": {"Al–Al": 8}, "mean_bader_charge_e": 0.04, "work_function_eV": 4.29, "largest_move_of_a_slab_atom_Å": 0.24, "the_last_copy_is_bonded": "Al to 5 Al", "the_last_copy's_wavenumbers_cm-1": "93 192 201", "structure_Å": "Al 5.44 8.49 1.66; Al 5.44 4.25 1.57; Al 8.16 8.53 1.59; Al 8.16 4.34 1.66; Al 2.72 4.34 1.66; Al 2.72 8.58 1.57; Al 0.00 8.48 1.66; Al 0.00 4.30 1.59; Al -0.01 0.00 1.39"}}, {"copies": 12, "per_nm²": 8.6, "each_further_copy_eV": {"rev-vdW-DF2": -0.05, "r²SCAN+rVV10": -0.15, "optB88-vdW": -0.04, "RPBE": -0.12, "range": "0.11 eV, of values near zero (0.11 eV without RPBE)", "signs": "agree"}, "mean_of_all_copies_eV": {"rev-vdW-DF2": 0.07, "r²SCAN+rVV10": 0.09, "optB88-vdW": 0.06, "RPBE": 0.06}, "in_rev-vdW-DF2": {"copies_by_their_bonds": {"Al to 4 Al and 1 Ta": 4, "Al to 5 Al": 4, "Al to 1 Al": 4}, "bonds_to_the_slab_Å": {"Al–Al": "2.83 to 2.98", "Al–Ta": "2.83"}, "to_the_nearest_other_copy_Å": "2.72 to 2.73", "contacts_of_bonding_length_between_copies": {"Al–Al": 28}, "mean_bader_charge_e": 0.02, "work_function_eV": 4.25, "largest_move_of_a_slab_atom_Å": 0.13, "the_last_copy_is_bonded": "Al to 1 Al", "the_last_copy's_wavenumbers_cm-1": "169 183 252", "structure_Å": "Al 0.00 4.35 1.49; Al 8.16 4.33 1.66; Al 5.44 8.49 1.65; Al 0.00 8.49 1.66; Al 2.72 4.33 1.66; Al 2.72 8.47 1.49; Al 5.44 4.35 1.49; Al 1.36 6.41 2.93; Al 4.08 6.41 2.93; Al 8.16 8.47 1.49; Al 6.80 6.41 2.93; Al 9.52 6.41 2.93"}}, {"copies": 15, "per_nm²": 10.8, "each_further_copy_eV": {"rev-vdW-DF2": 0.07, "r²SCAN+rVV10": 0.18, "optB88-vdW": 0.05, "RPBE": 0.15, "range": "0.13 eV, 116% of their mean size (0.13 eV without RPBE)", "signs": "agree"}, "mean_of_all_copies_eV": {"rev-vdW-DF2": 0.07, "r²SCAN+rVV10": 0.11, "optB88-vdW": 0.06, "RPBE": 0.08}, "in_rev-vdW-DF2": {"copies_by_their_bonds": {"Al to 5 Al": 6, "Al to 4 Al and 1 Ta": 5, "Al to 1 Al": 4}, "bonds_to_the_slab_Å": {"Al–Al": "2.72 to 3.05", "Al–Ta": "2.83 to 2.96"}, "to_the_nearest_other_copy_Å": "2.67 to 2.73", "contacts_of_bonding_length_between_copies": {"Al–Al": 30}, "mean_bader_charge_e": 0.03, "work_function_eV": 4.26, "largest_move_of_a_slab_atom_Å": 0.21, "the_last_copy_is_bonded": "Al to 1 Al", "the_last_copy's_wavenumbers_cm-1": "168 187 254", "structure_Å": "Al 6.79 6.41 2.95; Al -0.01 4.40 1.53; Al 8.15 8.46 1.52; Al 0.00 8.61 1.76; Al 8.16 4.29 1.72; Al 2.71 8.43 1.53; Al 5.44 4.37 1.52; Al 2.71 4.21 1.76; Al 5.42 8.54 1.73; Al 4.06 6.38 2.94; Al 0.00 12.82 1.73; Al 0.06 0.00 1.48; Al 5.38 0.00 1.47; Al 9.52 6.45 2.94; Al 1.35 6.41 2.94"}}, {"copies": 18, "per_nm²": 12.9, "each_further_copy_eV": {"rev-vdW-DF2": -0.04, "r²SCAN+rVV10": 0.06, "optB88-vdW": -0.1, "RPBE": 0.06, "range": "0.16 eV, of values near zero (0.16 eV without RPBE)", "signs": "differ"}, "mean_of_all_copies_eV": {"rev-vdW-DF2": 0.05, "r²SCAN+rVV10": 0.1, "optB88-vdW": 0.04, "RPBE": 0.08}, "in_rev-vdW-DF2": {"copies_by_their_bonds": {"Al to 2 Al": 5, "Al to 4 Al and 1 Ta": 4, "Al to 3 Al and 1 Ta": 4, "Al to 1 Al": 3, "Al to 5 Al": 1, "Al to 4 Al": 1}, "bonds_to_the_slab_Å": {"Al–Al": "2.63 to 3.17", "Al–Ta": "2.84 to 3.26"}, "to_the_nearest_other_copy_Å": "2.53 to 2.82", "contacts_of_bonding_length_between_copies": {"Al–Al": 38}, "work_function_eV": 4.31, "largest_move_of_a_slab_atom_Å": 0.19, "the_last_copy_is_bonded": "Al to 3 Al and 1 Ta", "the_last_copy's_wavenumbers_cm-1": "157 218 239", "structure_Å": "Al 6.95 5.86 3.18; Al 0.31 4.41 1.61; Al 7.88 8.35 1.61; Al -0.26 8.63 1.68; Al 8.39 4.10 1.70; Al 2.74 8.50 1.51; Al 5.38 4.28 1.52; Al 3.02 5.36 2.45; Al 5.38 10.27 2.40; Al 5.18 7.52 2.42; Al 2.71 2.62 2.28; Al -6.80 0.22 1.74; Al 1.39 0.19 1.60; Al 9.50 6.34 2.92; Al 1.15 6.90 3.17; Al -3.97 12.64 1.65; Al 2.75 10.95 2.66; Al -3.88 0.06 1.49"}}, {"copies": 21, "per_nm²": 15.1, "each_further_copy_eV": {"rev-vdW-DF2": -0.13, "r²SCAN+rVV10": -0.23, "optB88-vdW": -0.08, "RPBE": -0.19, "range": "0.15 eV, 95% of their mean size (0.15 eV without RPBE)", "signs": "agree"}, "mean_of_all_copies_eV": {"rev-vdW-DF2": 0.02, "r²SCAN+rVV10": 0.05, "optB88-vdW": 0.02, "RPBE": 0.04}, "in_rev-vdW-DF2": {"copies_by_their_bonds": {"Al to 1 Al": 8, "Al to 4 Al and 1 Ta": 6, "Al to 5 Al": 4, "Al to 4 Al": 2, "Al to 2 Al": 1}, "bonds_to_the_slab_Å": {"Al–Al": "2.73 to 3.13", "Al–Ta": "2.82 to 2.88"}, "to_the_nearest_other_copy_Å": "2.64 to 2.74", "contacts_of_bonding_length_between_copies": {"Al–Al": 56}, "mean_bader_charge_e": 0.03, "work_function_eV": 4.32, "largest_move_of_a_slab_atom_Å": 0.24, "the_last_copy_is_bonded": "Al to 1 Al", "the_last_copy's_wavenumbers_cm-1": "163 180 255", "structure_Å": "Al 0.12 8.58 1.72; Al 4.16 6.46 2.94; Al 1.42 6.46 2.95; Al 2.79 4.35 1.79; Al 2.95 12.77 1.75; Al 9.60 6.45 2.94; Al 6.85 6.42 2.93; Al 5.50 4.30 1.52; Al 0.04 4.32 1.52; Al 2.95 0.19 1.52; Al 8.40 -0.03 1.58; Al 8.28 8.41 1.51; Al 1.51 2.29 2.99; Al 8.21 4.28 1.81; Al 8.45 13.08 1.75; Al 9.63 2.22 2.96; Al 2.83 8.47 1.50; Al 5.54 8.65 1.76; Al 7.55 10.76 2.64; Al 4.23 2.18 2.93; Al 6.91 2.10 2.94"}}, {"copies": 24, "per_nm²": 17.2, "each_further_copy_eV": {"rev-vdW-DF2": -0.38, "r²SCAN+rVV10": -0.42, "optB88-vdW": -0.37, "RPBE": -0.36, "range": "0.06 eV, 16% of their mean size (0.05 eV without RPBE)", "signs": "agree"}, "mean_of_all_copies_eV": {"rev-vdW-DF2": -0.03, "r²SCAN+rVV10": -0.01, "optB88-vdW": -0.03, "RPBE": -0.01}, "in_rev-vdW-DF2": {"copies_by_their_bonds": {"Al to 1 Al": 12, "Al to 5 Al": 6, "Al to 4 Al and 1 Ta": 6}, "bonds_to_the_slab_Å": {"Al–Al": "2.82 to 3.05", "Al–Ta": "2.82"}, "to_the_nearest_other_copy_Å": "2.72 to 2.74", "contacts_of_bonding_length_between_copies": {"Al–Al": 72}, "mean_bader_charge_e": 0.03, "work_function_eV": 4.35, "largest_move_of_a_slab_atom_Å": 0.12, "the_last_copy_is_bonded": "Al to 1 Al", "the_last_copy's_wavenumbers_cm-1": "172 178 247", "structure_Å": "Al 6.80 6.41 2.94; Al 8.16 4.27 1.82; Al 0.00 8.55 1.82; Al 0.00 4.27 1.51; Al 8.16 8.55 1.51; Al 9.52 2.14 2.94; Al -1.36 10.69 2.94; Al 2.72 4.27 1.82; Al 5.44 8.55 1.82; Al 2.72 8.55 1.51; Al 5.44 4.27 1.51; Al 1.36 2.14 2.94; Al 6.80 2.14 2.94; Al 1.36 10.69 2.94; Al 6.80 10.69 2.94; Al 4.08 6.41 2.94; Al 8.16 12.82 1.82; Al 5.44 12.82 1.51; Al 4.08 2.14 2.94; Al 4.08 10.69 2.94; Al 0.00 12.82 1.51; Al 2.72 12.82 1.82; Al 1.36 6.41 2.94; Al 9.52 6.41 2.94"}}], "denser_layers": "With 25 copies PET-MAD's relaxations left no such layer: a copy rose out of contact with the slab (32 starts). DFT didn't try that count. So the last row is where the search ended, and a real layer may saturate before or after it.", "unevenness": "In rev-vdW-DF2 these counts lie above patches of a thinner and a denser layer: 3 (0.69 eV a cell), 6 (1.00 eV a cell), 9 (1.22 eV a cell), 12 (1.14 eV a cell), 15 (1.43 eV a cell), 18 (1.38 eV a cell), 21 (1.05 eV a cell). Either the copies gather into islands, or the cell or the search missed a lower arrangement.", "whether_the_methods_agree_on_further_copies": {"margin_eV": 0.05, "on_each_member's_sign": {"agree": 6, "disagree": 1, "too_close_to_tell": 2}, "on_each_pair's_order": {"agree": 27, "disagree": 1, "too_close_to_tell": 8}}, "run_times": ["a search for a fragment's layers with the learned potential PET-MAD (114 atoms): 2,377 s on 16 vCPUs (AMD EPYC).", "anneals by molecular dynamics, and relaxations with a learned potential, and not DFT, 9 runs (85 to 108 atoms): 80 to 143 s each on one shared H100.", "relaxations with a learned potential, and not DFT, 9 runs (85 to 108 atoms): 1 to 3 s each on one shared H100.", "rev-vdW-DF2 relaxation of a slab in our DFT code, 32 runs (84 to 108 atoms): 35 to 175 s each on 16 vCPUs (AMD EPYC).", "rev-vdW-DF2 single point on a slab in our DFT code, with a search for lower electronic states, 11 runs (84 to 108 atoms): 18 to 475 s each on 16 vCPUs (AMD EPYC, Intel Xeon).", "r²SCAN+rVV10 single point on a slab in our DFT code, with a search for lower electronic states, 10 runs (84 to 108 atoms): 126 to 240 s each on 16 vCPUs (AMD EPYC, Intel Xeon).", "optB88-vdW single point on a slab in our DFT code, with a search for lower electronic states, 10 runs (84 to 108 atoms): 29 to 109 s each on 16 vCPUs (AMD EPYC).", "RPBE single point on a slab in our DFT code, with a search for lower electronic states, 10 runs (84 to 108 atoms): 28 to 87 s each on 16 vCPUs (AMD EPYC).", "rev-vdW-DF2 force constants of an adsorbate by finite differences in our DFT code, 9 runs (85 to 108 atoms): 87 to 142 s each on 16 vCPUs (AMD EPYC, Intel Xeon)."]}